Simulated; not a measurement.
{"formula": "Eu2CuAuBi2", "space_group": "P3m1", "property": "relaxed structure and formation energy", "method": {"name": "r²SCAN+rVV10", "program": "our DFT code"}, "notes": ["A learned potential took the relaxation's first steps, and DFT finished it. No distortion of lower symmetry was looked for, except any that an order of spins or orbitals brings, so the crystal may be unstable against one.", "The values with spin–orbit coupling rest on a further run, with no atom moved and the spins started along c. All the others leave it out. In our tests on six compounds, our DFT code and VASP differed by 0.01 eV per atom on average in the coupling's effect on the formation energy.", "The hull is built from a list of measured and predicted phases of these elements, in the same method. Most of those were relaxed by a learned potential and then loosely by DFT, which in a few left the potential's cell as it was.", "In our tests the cohesive energies of 22 transition metals missed by 0.4 eV per atom on average, and a compound carries its elements' errors in proportion.", "Without spin–orbit coupling, which lowers free atoms of Tl, Pb, Bi and Po, the cohesive energy is too high.", "The states at the Fermi level are averaged over about 0.1 eV.", "A label such as Eu1 counts that element's sites, in the structure's order.", "Our list of phases has no other structure of this formula, so none was compared.", "r²SCAN can make the volume of a compound of divalent Eu 5% too small."], "caution": "Some of these results are doubtful; see the notes after them.", "values": {"formation_energy_eV_per_atom": -0.708, "energy_above_hull_meV_per_atom": 45, "cohesive_energy_eV_per_atom": 3.68, "band_gap_eV": 0.0, "states_at_fermi_level_per_eV_per_atom": 0.14, "unenhanced_sommerfeld_coefficient_mJ_per_K2_per_mol_of_atoms": 0.32, "density_g_per_cm3": 10.34, "volume_Å3_per_atom": 26.3, "magnetic_order": "ferromagnetic", "kind_of_order_is_decided_in_this_method": true, "net_moment_μB_per_formula_unit": 13.99, "formation_energy_with_spin_orbit_eV_per_atom": -0.689, "band_gap_with_spin_orbit_eV": 0.0, "states_at_fermi_level_with_spin_orbit_per_eV_per_atom": 0.2, "dimensions_of_bonding": 3, "is_polar": true, "nearest_neighbours_Å": {"Cu–Bi": 2.75, "Au–Bi": 2.79, "Eu–Au": 3.2, "Eu–Cu": 3.23}, "neighbours": {"Eu1": "3 Cu at 3.23 Å, 6 Bi (3 at 3.30 and 3 at 3.44 Å) and 3 Au at 3.66 Å", "Eu2": "3 Au at 3.20 Å, 6 Bi (3 at 3.36 and 3 at 3.54 Å) and 3 Cu at 3.58 Å", "Cu": "4 Bi (3 at 2.75 and 1 at 3.59 Å) and 6 Eu (3 at 3.23 and 3 at 3.58 Å)", "Au": "4 Bi (3 at 2.79 and 1 at 3.62 Å) and 6 Eu (3 at 3.20 and 3 at 3.66 Å)", "Bi1": "3 Au at 2.79 Å, 6 Eu (3 at 3.30 and 3 at 3.54 Å) and 1 Cu at 3.59 Å", "Bi2": "3 Cu at 2.75 Å, 6 Eu (3 at 3.36 and 3 at 3.44 Å) and 1 Au at 3.62 Å"}, "lowest_mixture_of_other_formulas": [{"formula": "EuAuBi", "space_group": "F-43m", "share_of_atoms": 0.5, "formation_energy_eV_per_atom": -0.822, "structure_is_by_analogy": true}, {"formula": "Eu4Bi3", "space_group": "I-43d", "share_of_atoms": 0.233, "formation_energy_eV_per_atom": -1.138, "structure_is_from": "the Materials Project"}, {"formula": "Cu", "share_of_atoms": 0.167}, {"formula": "EuBi2", "space_group": "Cmcm", "share_of_atoms": 0.1, "formation_energy_eV_per_atom": -0.763, "structure_is_from": "the Materials Project"}], "energy_above_that_mixture_meV_per_atom": 45}, "structure": {"cell": {"a": 4.727, "c": 8.157}, "sites": [["Eu", "1a", 0, 0, 0], ["Eu", "1a", 0, 0, 0.4963], ["Cu", "1b", "1/3", "2/3", 0.2129], ["Au", "1c", "2/3", "1/3", 0.7003], ["Bi", "1b", "1/3", "2/3", 0.773], ["Bi", "1c", "2/3", "1/3", 0.2562]], "relaxed_in": "r²SCAN+rVV10", "before_relaxation": {"source": "a calculated one from the Open Quantum Materials Database", "space_group": "P3m1", "cell": {"a": 4.804, "c": 7.841}, "sites": [["Eu", "1a", 0, 0, 0], ["Eu", "1a", 0, 0, 0.4968], ["Cu", "1b", "1/3", "2/3", 0.1859], ["Au", "1c", "2/3", "1/3", 0.6856], ["Bi", "1b", "1/3", "2/3", 0.7853], ["Bi", "1c", "2/3", "1/3", 0.2666]]}}, "notes_on_the_results": {"notes": ["The formation energy is relative to distorted bcc Eu (antiferromagnetic in r²SCAN+rVV10), fcc Cu, fcc Au and rhombohedral Bi.", "It has no gap, as the valence and conduction bands overlap, by at least 0.53 eV. r²SCAN puts europium's filled 4f states too high, which often closes a gap, and then makes its magnetic order unreliable. In that functional the crystal's electrons nearly fill whole bands, so the real one may well be a semiconductor.", "With spin–orbit coupling it has no gap, as the valence and conduction bands, of both spins together, overlap by at least 0.37 eV. Without it there is none, as they overlap by at least 0.40 eV. The two overlaps come from different k-points, so a change in them needn't all be the coupling's.", "r²SCAN+rVV10 can choose the wrong magnetic order in a metal."], "on_the_method": {"known_error": "On compounds with a large volume per atom in our tests, it missed measured formation enthalpies by 0.06 eV per atom and volumes by 1.7% on average. Its competing phases and elements may have used any of our builds. Put on one zero, their energies agreed within 0.13 meV per atom in nine of ten, but about one magnetic run in fifty ended in another state."}}, "run_times": {"relaxation_and_ground_state": ["The learned potential PET-OMat, first guess at the structure, which DFT may not use (6 atoms): 18 s on 4 vCPUs (Intel Xeon).", "Our DFT code, r²SCAN+rVV10 single point, 4 runs (6 atoms, spin-polarised): from 21 s (75 k-points) to 29 s (288 k-points, light settings) on 4 vCPUs (Intel Xeon), summing to 95 s.", "Our DFT code, r²SCAN+rVV10 single point, 10 runs (spin-polarised): from 17 s (12 atoms, 144 k-points, light settings) to 1.9 min (12 atoms, 324 k-points) on 16 vCPUs (Intel Xeon), summing to 7.9 min.", "Our DFT code, r²SCAN+rVV10 relaxation (6 atoms, 288 k-points, spin-polarised, 8 steps): 42 s on 16 vCPUs (Intel Xeon).", "Our DFT code, r²SCAN+rVV10 single point with band energies, 4 runs (6 atoms, 648 k-points, spin-polarised): from 18 s (bands at 24 k-points) to 1.7 min (bands at 629 k-points) on 16 vCPUs (Intel Xeon), summing to 2.8 min.", "Our DFT code, r²SCAN+rVV10 single point with density of states (6 atoms, 144 k-points, 1,152-point k-mesh for the density of states, spin-polarised): 25 s on 16 vCPUs (Intel Xeon).", "Our DFT code, r²SCAN+rVV10+SOC single point with density of states (6 atoms, 144 k-points, 1,152-point k-mesh for the density of states): 56 s on 16 vCPUs (Intel Xeon).", "Our DFT code, r²SCAN+rVV10+SOC single point with band energies (6 atoms, 144 k-points, bands at 14 k-points): 19 s on 16 vCPUs (Intel Xeon).", "Together these used 3.6 vCPU-hours."]}}